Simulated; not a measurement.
{"formula": "BaBi3", "space_group": "Cmcm", "property": "plasma frequency and Fermi velocity", "method": {"name": "r²SCAN+rVV10", "program": "The DFT code and BoltzTraP2 26.3.1", "known_error": "In our tests on 28 metals, its plasma frequencies missed the measured ones by 13% in the median and were mostly too high, most of all in the magnets Fe and FeSn, at 1.7 and 2.6 times the measured."}, "notes": ["BoltzTraP2 interpolated the bands from 6210 irreducible k-points. The sums over the Fermi surface are at 300 K, without spin–orbit coupling. The plasma frequency is Drude's, unscreened. All electrons are taken to have one mean free path λ, which isn't calculated. Correlations that make electrons heavier are left out."], "caution": "The crystal's structure or ground state is in some doubt; see the notes after the results.", "structure": {"cell": {"a": 4.976, "b": 24.383, "c": 4.742}, "sites": [["Ba", "4c", 0, 0.0788, 0.25], ["Bi", "4c", 0, 0.4576, 0.25], ["Bi", "4c", 0, 0.6878, 0.25], ["Bi", "4c", 0, 0.8103, 0.25]], "relaxed_in": "r²SCAN+rVV10", "starting_structure": "a calculated one from the Alexandria database"}, "values": {"plasma_frequency_eV": 4.97, "rms_fermi_velocity_1e5_m_per_s": 8.69, "resistivity_times_mean_free_path_1e-16_ohm_m2": 19.1, "lowest_plasma_frequency_eV": 2.7, "highest_plasma_frequency_eV": 5.86, "resistivity_times_mean_free_path_along_best_axis_1e-16_ohm_m2": 14.6, "resistivity_times_mean_free_path_along_worst_axis_1e-16_ohm_m2": 43.9}, "ground_state": {"method": "r²SCAN+rVV10", "program": "dft", "energy_above_hull_meV_per_atom": 78, "magnetic_order": "none"}, "notes_on_the_results": {"notes": ["The plasma frequency is 5.86 eV along a, 5.71 along c and 2.70 along b, with a root mean square of 4.97. On their own k-mesh, these sums have 0.45 states per eV and atom at the Fermi level.", "The resistivity times λ is 14.6 × 10⁻¹⁶ Ω m² along a, 15.3 along c and 43.9 along b, with a harmonic mean of 19.1.", "The remaining notes are on the crystal's structure and ground state.", "Another structure of this formula, one built by analogy with a form of BaSb₃, in space group C2/m, lies 58 meV per atom below the crystal.", "Another structure of this formula, one from the Materials Project in space group Pm-3m, lies 30 meV per atom below the crystal."]}, "run_times": {"this_property": ["r²SCAN+rVV10 single point with band energies, 14 runs (8 atoms, 168 k-points): from 9 s (bands at 60 k-points) to 91 s (bands at 2,070 k-points) on 16 vCPUs (Intel Xeon), summing to 11 min.", "BoltzTraP2, band interpolation and Boltzmann transport, 5 runs (8 atoms, 7 bands): from 5 s (60 irreducible k-points) to 44 s (2,300 irreducible k-points) on 4 vCPUs (AMD EPYC), summing to 76 s.", "BoltzTraP2, band interpolation and Boltzmann transport (8 atoms, 7 bands, 6,210 irreducible k-points): 2.2 min on 32 vCPUs (AMD EPYC).", "Together these used 4.2 vCPU-hours."]}}